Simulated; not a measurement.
{"material": "amorphous SiO₂/largely crystalline HfO₂ with an oxide layer of 50% Be and 50% Ra", "family": "dipole layers between amorphous silica and largely crystalline hafnia", "design": {"dopant": "Ra", "codopant": "Be", "share": 50}, "added_cations_1e14_per_cm2": {"Be": 3.63, "Ra": 3.63}, "method": "Learned potentials made this structure. NEP89 quenched the two films, and PET-MAD relaxed them, and then, with every mass set to 25 u, melted the middle of the stack at 5000 K, held it at 3200 K for 4.5 ps, cooled it to 1400 K in 9 ps and then to 100 K, and relaxed it. r²SCAN at 500 eV (PAW, Γ point, dipole correction) then relaxed it for up to 12 steps, towards 0.12 eV/Å. Atoms tagged 0 stayed where the potentials put them, and those tagged 2 moved as one body. The undoped stacks' and crystalline oxides' values were calculated beforehand in the DFT code, with the same PAW files. A threshold shift is the vacuum step of a blank, which is the same stack with a layer of HfO₂, less this stack's.", "check_against_measurements": "This method missed its check: for six elements, differences between mean shifts were 0.32 V off, where 0.25 was allowed and predicting no change gives 0.44. That supports a large change's direction, and not its size. The other quantities are unchecked. No measured shift was compared for Be. No measured shift was compared for Ra.", "limits": "There is no silicon channel, gate metal or fixed charge, and the layer was put at the interface by hand. The potentials have no explicit long-range electrostatics. PET-MAD's energies favour large dipoles more than r²SCAN's do, so it probably exaggerates differences between layers. The slab's free faces can set its gap. The melt's height is fixed by an assumed volume for each oxide, which the added thickness mostly repeats.", "note": "This is one small glass. Its step scatters from glass to glass by 0.6 to 1.2 V, depending on the layer, so only the mean of many is a prediction. A state's shares are as the DFT code divides it among the atoms, and another division would give other shares.", "zero_of_the_shifts": "The blank only adds HfO₂ to HfO₂, which should shift nothing, yet its vacuum step lies 0.26 ± 0.05 V from that of the stack with no layer, for an unknown cause. So the zero of these shifts is unsure by about that much, and those from the blank were mostly more negative than the measured ones.", "threshold_shift_of_all_cells_V": {"mean": -0.628, "standard_error": 0.077, "cells": 128, "mean_from_the_stack_with_no_layer": -0.363}, "r2SCAN": {"vacuum_step_hafnia_less_silica_eV": -1.846, "slab_gap_eV": 3.862, "highest_filled_state_shares": {"O": 0.93, "Si": 0.04, "Hf": 0.0, "Ra": 0.02, "Be": 0.0}, "lowest_empty_state_shares": {"O": 0.4, "Si": 0.0, "Hf": 0.6, "Ra": 0.01, "Be": 0.0}, "threshold_shift_V": 0.287, "largest_force_left_eV_per_angstrom": 0.118, "dopants": {"Be": {"effective_coordination_number": 3.14, "oxygen_bond_angstrom": 1.568, "share_of_its_oxygens_on_Si": 0.5, "share_of_its_oxygens_on_Hf": 0.5}, "Ra": {"effective_coordination_number": 5.67, "oxygen_bond_angstrom": 2.784, "share_of_its_oxygens_on_Si": 0.45, "share_of_its_oxygens_on_Hf": 0.59}}, "Si_O_Si_bridges": 43, "oxygens_on_one_Si": 10, "O_O_bonds": 0}, "structure_from_the_learned_potentials": {"cell_angstrom": [10.5, 10.5, 29.0], "elements": "O O Si O O O O Si Si O O Si O O O Si O O Si Si Si O O Si O O O Si O O Si Si O O O O O Si Si O O O Si Si O O Si O O Si O O O O O O O O O Si O Si Si O O O O Si Si O O Si O Hf O Hf O Hf Hf O O Hf Hf O O O O Hf O O O O O O O Hf O Hf O Hf O Hf O O Hf O O Hf O O O Hf O Hf O O O O O Hf O O O Hf O O O O Hf Hf O Hf Hf Hf O O O Hf O O O O O Hf Ra O O Be O Be Be O O Ra Be Ra O O Ra O", "tags": "0111010001010011100100100000110011000100101011101110101000011010111101111122111211212222112221121111121221112222222211111211121212211212222112221111111111111111", "positions_angstrom": [[2.293, 9.936, 7.269], [7.749, 0.724, 10.274], [5.777, 7.544, 11.736], [2.582, 4.991, 11.049], [10.026, 10.475, 7.475], [10.24, 8.497, 11.696], [7.614, 9.796, 6.166], [3.198, 8.731, 6.675], [0.568, 2.601, 8.743], [5.178, 2.454, 12.324], [9.346, 1.275, 5.378], [4.238, 1.536, 11.353], [1.461, 1.271, 8.75], [9.196, 4.045, 5.509], [5.261, 4.917, 13.83], [6.652, 6.529, 9.786], [4.644, 8.556, 12.255], [6.15, 9.936, 8.322], [1.002, 10.329, 8.169], [8.657, 4.788, 11.211], [3.392, 6.002, 7.551], [3.493, 7.612, 7.828], [6.61, 8.097, 10.364], [0.441, 7.893, 5.875], [5.853, 1.203, 6.36], [0.282, 7.858, 7.516], [1.754, 5.787, 7.618], [6.083, 5.442, 6.817], [10.291, 4.57, 11.292], [5.183, 0.439, 10.613], [0.398, 6.431, 8.327], [9.341, 2.633, 6.298], [8.137, 5.966, 10.22], [3.584, 2.631, 10.329], [2.081, 8.043, 5.603], [0.166, 2.857, 7.201], [4.703, 9.292, 6.193], [2.984, 4.048, 9.774], [6.062, 10.117, 6.705], [10.09, 9.16, 5.294], [6.726, 2.885, 14.382], [6.029, 2.026, 8.821], [2.517, 3.774, 14.554], [9.2, 10.286, 6.07], [0.738, 9.479, 9.49], [1.485, 3.794, 9.221], [3.178, 9.306, 12.434], [9.614, 5.577, 7.731], [9.02, 1.859, 12.312], [5.294, 3.314, 13.693], [9.856, 2.233, 9.724], [6.267, 6.156, 8.26], [6.83, 7.344, 12.928], [4.55, 5.86, 6.35], [3.282, 0.482, 12.176], [10.116, 6.56, 5.363], [7.469, 5.895, 6.044], [5.995, 3.833, 6.821], [8.076, 2.392, 7.278], [6.311, 0.573, 9.485], [2.346, 8.566, 11.246], [9.087, 5.544, 6.154], [8.642, 2.026, 10.733], [3.85, 4.76, 8.521], [2.56, 9.148, 13.904], [1.635, 3.831, 13.164], [5.503, 6.106, 10.918], [1.248, 4.96, 12.005], [6.465, 2.39, 7.303], [7.88, 3.462, 10.681], [0.651, 6.866, 9.855], [0.889, 8.353, 10.587], [4.889, 7.065, 15.511], [8.031, 0.041, 19.524], [4.56, 0.385, 21.697], [8.052, 1.646, 23.276], [4.56, 4.244, 18.285], [0.929, 8.49, 19.274], [0.91, 5.096, 19.242], [6.298, 2.798, 23.705], [1.641, 3.043, 15.686], [6.005, 8.547, 16.211], [9.798, 4.232, 22.174], [6.271, 9.775, 14.863], [4.559, 5.634, 21.691], [9.805, 0.356, 23.65], [1.049, 0.39, 21.692], [4.554, 6.894, 23.273], [9.276, 7.31, 13.77], [7.689, 7.3, 16.272], [9.808, 8.047, 23.703], [8.055, 8.362, 21.89], [4.557, 8.361, 21.884], [6.312, 9.629, 20.133], [3.197, 1.539, 19.431], [4.553, 1.646, 23.276], [9.588, 4.451, 20.104], [4.112, 5.79, 19.507], [0.127, 8.226, 17.478], [8.683, 3.083, 13.964], [1.149, 10.444, 18.389], [1.05, 1.647, 23.275], [8.46, 3.421, 17.579], [1.049, 3.114, 21.883], [1.051, 6.897, 23.27], [2.312, 6.644, 19.049], [2.759, 9.187, 20.057], [10.289, 3.407, 16.587], [6.309, 0.356, 23.648], [4.552, 3.108, 21.881], [2.801, 5.605, 23.635], [9.805, 9.484, 22.176], [8.048, 5.64, 21.692], [2.8, 4.227, 22.171], [8.049, 3.113, 21.885], [1.044, 5.638, 21.69], [3.898, 2.828, 14.493], [2.795, 4.28, 20.117], [0.305, 5.279, 17.383], [8.732, 7.614, 17.904], [2.984, 5.271, 14.946], [2.802, 8.044, 23.701], [5.028, 7.401, 18.828], [4.763, 2.712, 19.591], [10.137, 6.849, 19.657], [6.303, 5.605, 23.649], [7.823, 6.163, 18.902], [6.302, 8.046, 23.706], [4.584, 9.253, 19.241], [6.308, 9.48, 22.179], [8.06, 0.389, 21.694], [1.159, 1.413, 19.587], [8.073, 3.198, 19.435], [6.301, 4.231, 22.175], [9.72, 9.444, 20.036], [9.8, 2.798, 23.703], [2.802, 0.355, 23.643], [8.054, 6.894, 23.277], [2.801, 2.796, 23.701], [4.656, 9.725, 17.358], [0.858, 3.046, 18.506], [1.054, 8.364, 21.879], [9.799, 5.606, 23.645], [2.805, 9.48, 22.176], [6.553, 4.946, 16.509], [9.535, 1.947, 15.292], [6.549, 1.706, 19.219], [10.301, 7.341, 12.67], [6.28, 4.121, 20.137], [8.773, 5.984, 20.11], [8.064, 6.505, 13.305], [7.742, 9.351, 17.94], [9.467, 4.514, 15.12], [2.722, 0.423, 15.818], [4.364, 5.928, 14.623], [8.13, 9.776, 13.16], [9.334, 1.621, 19.613], [8.214, 5.001, 12.766], [1.034, 6.969, 15.367], [1.006, 6.377, 12.705]]}, "structure_after_r2SCAN": {"cell_angstrom": [10.5, 10.5, 29.0], "elements": "O O Si O O O O Si Si O O Si O O O Si O O Si Si Si O O Si O O O Si O O Si Si O O O O O Si Si O O O Si Si O O Si O O Si O O O O O O O O O Si O Si Si O O O O Si Si O O Si O Hf O Hf O Hf Hf O O Hf Hf O O O O Hf O O O O O O O Hf O Hf O Hf O Hf O O Hf O O Hf O O O Hf O Hf O O O O O Hf O O O Hf O O O O Hf Hf O Hf Hf Hf O O O Hf O O O O O Hf Ra O O Be O Be Be O O Ra Be Ra O O Ra O", "tags": "0111010001010011100100100000110011000100101011101110101000011010111101111122111211212222112221121111121221112222222211111211121212211212222112221111111111111111", "positions_angstrom": [[2.293, 9.936, 7.269], [7.736, 0.693, 10.256], [5.7, 7.501, 11.719], [2.519, 4.936, 11.09], [10.026, 10.475, 7.475], [10.179, 8.485, 11.713], [7.614, 9.796, 6.166], [3.198, 8.731, 6.675], [0.568, 2.601, 8.743], [4.994, 2.416, 12.284], [9.346, 1.275, 5.378], [4.128, 1.486, 11.265], [1.461, 1.271, 8.75], [9.196, 4.045, 5.509], [4.939, 4.835, 13.802], [6.62, 6.504, 9.797], [4.595, 8.564, 12.177], [6.15, 9.936, 8.322], [1.002, 10.329, 8.169], [8.606, 4.743, 11.217], [3.392, 6.002, 7.551], [3.493, 7.612, 7.828], [6.576, 8.06, 10.379], [0.441, 7.893, 5.875], [5.853, 1.203, 6.36], [0.282, 7.858, 7.516], [1.754, 5.787, 7.618], [6.083, 5.442, 6.817], [10.235, 4.551, 11.292], [5.142, 0.431, 10.568], [0.398, 6.431, 8.327], [9.341, 2.633, 6.298], [8.092, 5.934, 10.244], [3.519, 2.602, 10.243], [2.081, 8.043, 5.603], [0.166, 2.857, 7.201], [4.703, 9.292, 6.193], [2.948, 4.056, 9.774], [6.062, 10.117, 6.705], [10.09, 9.16, 5.294], [6.435, 2.789, 14.38], [6.029, 2.026, 8.821], [2.263, 3.581, 14.64], [9.2, 10.286, 6.07], [0.694, 9.485, 9.489], [1.453, 3.822, 9.199], [3.101, 9.247, 12.343], [9.614, 5.577, 7.731], [8.924, 1.815, 12.312], [5.026, 3.25, 13.662], [9.865, 2.207, 9.738], [6.267, 6.156, 8.26], [6.7, 7.276, 12.947], [4.55, 5.86, 6.35], [3.172, 0.416, 12.045], [10.116, 6.56, 5.363], [7.469, 5.895, 6.044], [5.995, 3.833, 6.821], [8.076, 2.392, 7.278], [6.301, 0.571, 9.48], [2.293, 8.47, 11.176], [9.087, 5.544, 6.154], [8.624, 1.992, 10.724], [3.85, 4.76, 8.521], [2.526, 9.092, 13.812], [1.482, 3.782, 13.2], [5.433, 6.072, 10.883], [1.172, 4.931, 12.046], [6.465, 2.39, 7.303], [7.85, 3.422, 10.642], [0.583, 6.851, 9.856], [0.803, 8.339, 10.581], [4.731, 6.747, 15.681], [7.564, -0.562, 19.733], [4.088, -0.323, 21.898], [7.58, 0.939, 23.477], [4.099, 3.498, 18.423], [0.488, 7.853, 19.55], [0.469, 4.438, 19.413], [5.826, 2.09, 23.906], [1.323, 2.775, 15.672], [5.88, 8.152, 16.436], [9.326, 3.525, 22.375], [6.021, 9.534, 15.19], [4.087, 4.927, 21.893], [9.333, -0.351, 23.851], [0.577, -0.318, 21.894], [4.082, 6.187, 23.474], [9.141, 7.254, 13.745], [7.483, 6.744, 16.501], [9.336, 7.34, 23.904], [7.583, 7.655, 22.091], [4.085, 7.654, 22.086], [5.861, 8.946, 20.336], [2.718, 0.879, 19.666], [4.081, 0.939, 23.477], [9.157, 3.743, 20.31], [3.697, 5.03, 19.695], [-0.3, 7.554, 17.781], [8.404, 2.951, 13.963], [0.613, 9.783, 18.758], [0.578, 0.94, 23.476], [8.077, 2.793, 17.65], [0.577, 2.406, 22.084], [0.579, 6.19, 23.471], [1.894, 5.94, 19.311], [2.348, 8.484, 20.263], [9.953, 2.902, 16.633], [5.837, -0.351, 23.849], [4.08, 2.401, 22.082], [2.329, 4.897, 23.836], [9.333, 8.777, 22.378], [7.576, 4.933, 21.894], [2.328, 3.52, 22.372], [7.577, 2.406, 22.086], [0.572, 4.93, 21.891], [3.672, 2.682, 14.48], [2.351, 3.549, 20.322], [-0.171, 4.721, 17.608], [8.342, 6.956, 18.234], [2.738, 5.035, 15.174], [2.33, 7.337, 23.902], [4.628, 6.632, 19.061], [4.299, 2.009, 19.763], [9.679, 6.162, 19.939], [5.831, 4.897, 23.85], [7.432, 5.35, 19.078], [5.83, 7.339, 23.908], [4.172, 8.485, 19.425], [5.836, 8.772, 22.38], [7.588, -0.318, 21.896], [0.683, 0.839, 19.776], [7.612, 2.628, 19.48], [5.829, 3.524, 22.377], [9.18, 8.728, 20.25], [9.328, 2.091, 23.904], [2.33, -0.352, 23.844], [7.582, 6.187, 23.478], [2.329, 2.089, 23.902], [4.39, 9.078, 17.608], [0.421, 2.413, 18.573], [0.582, 7.657, 22.08], [9.327, 4.898, 23.846], [2.333, 8.773, 22.377], [6.119, 4.485, 16.659], [9.105, 1.639, 15.217], [6.119, 1.074, 19.38], [10.247, 7.338, 12.706], [5.754, 3.472, 20.333], [8.359, 5.249, 20.317], [7.936, 6.438, 13.292], [7.309, 8.722, 18.153], [9.216, 4.211, 15.247], [3.35, 0.147, 15.576], [4.08, 5.727, 14.753], [8.016, 9.723, 13.315], [8.846, 1.027, 19.794], [8.122, 4.919, 12.772], [0.458, 6.436, 15.542], [0.922, 6.338, 12.757]]}, "run_times": ["melt and quench of 2 cells with the learned potential PET-MAD, 64 runs (160 atoms): 2,158 to 6,108 s each on 4 vCPUs (AMD EPYC, Intel Xeon).", "r²SCAN relaxation, 128 runs (160 atoms): 242 to 1,417 s each on 16 vCPUs (AMD EPYC, Intel Xeon).", "HSE06 single point, 4 runs (160 atoms): 644 to 973 s each on 16 vCPUs (AMD EPYC, Intel Xeon)."]}